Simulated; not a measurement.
{"formula": "Zn2InPN4", "space_group": "Pmn2_1", "property": "infrared spectrum", "method": {"name": "r²SCAN, from the harmonic vibrations at Γ and the Born charges", "program": "dft", "known_error": "In our tests of r²SCAN on 200 measured infrared and Raman lines of 41 crystals, half of the frequencies were within 1.6% and nine in ten within 7%, soft ones worst, but no intensity was compared with a measurement."}, "notes": ["By symmetry, the optical modes are 10A2, seen in Raman spectra alone; and 13A1 + 9B1 + 13B2, seen in both Raman and infrared spectra.", "The lines are at their harmonic, transverse frequencies. Stability away from Γ wasn't calculated. Only some are described one by one, mostly the strongest. Intensities are areas, averaged over directions and for a mole of the formula as it's written. A relative one has the largest as 100, and is null where symmetry forbids the line. Brackets give the direction of the field that is absorbed. Only the main shares of the kinetic energy are given. A line with no motion named may still stretch bonds.", "The remaining notes are on the crystal's structure and ground state.", "The gap in r²SCAN is typically 20 to 30% too narrow, by our tests."], "structure": {"cell": {"a": 6.389, "b": 5.513, "c": 5.226}, "sites": [["Zn", "4b", 0.2477, 0.1693, 0], ["In", "2a", 0, 0.3477, 0.4984], ["P", "2a", 0, 0.6806, 0.0013], ["N", "2a", 0, 0.3912, 0.91], ["N", "2a", 0, 0.6959, 0.3167], ["N", "4b", 0.2096, 0.8222, 0.8864]], "relaxed_in": "r²SCAN", "starting_structure": "a calculated one from the Alexandria database"}, "values": {"infrared_active_lines": 35, "strongest_line_cm-1": 832, "its_intensity_km_per_mol": 1464, "total_intensity_km_per_mol": 7941, "highest_polar_longitudinal_frequency_cm-1": 959, "lines": [{"frequency_cm-1": 113, "symmetry": "A2", "relative_intensity": null, "raman_active": true, "kinetic_energy": "In 80%"}, {"frequency_cm-1": 327, "symmetry": "A1 (∥ c)", "relative_intensity": 45, "raman_active": true, "kinetic_energy": "N 40%, P 30%, Zn 22%", "motion": "shifts PN₄ groups"}, {"frequency_cm-1": 332, "symmetry": "B1 (∥ a)", "relative_intensity": 41, "raman_active": true, "kinetic_energy": "N 43%, P 29%, Zn 16%", "motion": "shifts PN₄ groups"}, {"frequency_cm-1": 610, "symmetry": "B1 (∥ a)", "relative_intensity": 41, "raman_active": true, "kinetic_energy": "N 76%, P 23%", "motion": "bends PN₄ groups"}, {"frequency_cm-1": 613, "symmetry": "A1 (∥ c)", "relative_intensity": 53, "raman_active": true, "kinetic_energy": "N 68%, P 31%", "motion": "bends PN₄ groups"}, {"frequency_cm-1": 623, "symmetry": "B2 (∥ b)", "relative_intensity": 41, "raman_active": true, "kinetic_energy": "N 75%, P 23%", "motion": "bends PN₄ groups"}, {"frequency_cm-1": 832, "symmetry": "B1 (∥ a)", "relative_intensity": 100, "raman_active": true, "kinetic_energy": "N 70%, P 30%", "motion": "stretches P–N antisymmetrically"}, {"frequency_cm-1": 857, "symmetry": "B2 (∥ b)", "relative_intensity": 46, "raman_active": true, "kinetic_energy": "N 79%, P 21%", "motion": "stretches P–N"}, {"frequency_cm-1": 864, "symmetry": "A1 (∥ c)", "relative_intensity": 65, "raman_active": true, "kinetic_energy": "N 76%, P 24%", "motion": "stretches P–N antisymmetrically"}, {"frequency_cm-1": 897, "symmetry": "B2 (∥ b)", "relative_intensity": 14, "raman_active": true, "kinetic_energy": "N 69%, P 31%", "motion": "stretches P–N antisymmetrically"}], "all_absorbing_lines_cm-1": [113, 132, 145, 167, 167, 179, 185, 193, 196, 206, 217, 327, 327, 332, 360, 388, 471, 474, 484, 506, 574, 583, 595, 610, 613, 623, 634, 651, 828, 832, 857, 864, 877, 883, 897], "their_relative_intensities": [0, 0, 0, 0, 0, 0, 0, 0, 0, 1, 0, 45, 39, 41, 0, 0, 1, 1, 0, 0, 2, 4, 6, 41, 53, 41, 1, 0, 5, 100, 46, 65, 20, 14, 14]}, "ground_state": {"method": "r²SCAN", "program": "dft", "energy_above_hull_meV_per_atom": 0, "magnetic_order": "none"}, "notes_on_the_results": {"notes": ["The Born charges, as means over directions and each element's atoms, are 2.03 for Zn, 3.06 for In, 3.46 for P and −2.64 for N."]}, "run_times": {"this_property": ["r²SCAN DFPT Γ-point phonons, permittivity and Born charges with their ground state (16 atoms, 96 k-points, 384-point k-mesh for the field's response in a reduced basis): 6.2 min on 16 vCPUs (AMD EPYC)."]}}